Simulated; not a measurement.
{"formula": "HfFeAl2", "space_group": "P2_1/m", "property": "magnetic ground state among collinear orders", "method": {"name": "r²SCAN", "program": "dft", "known_error": "On metals of V to Ni other than oxides and halides in our tests, it told rightly whether a magnet has a net moment or is an antiferromagnet in 82 of 96, made strong magnets' net moments 14% too large on average, and gave moments to 13 of 22 that have no magnetic order. Its competing phases and elements may have used any of our builds. Put on one zero, their energies agreed within 0.13 meV per atom in nine of ten, but about one magnetic run in fifty ended in another state."}, "notes": ["The moments are spins alone, and a site's is that within a sphere whose radius is about 0.4 of its atom's shortest bond.", "The values with spin–orbit coupling rest on a further run, with no atom moved and the spins started along c. All the others leave it out.", "r²SCAN puts the magnetic metals Cr, Fe and Co too low in energy beside many of their compounds, so one that has been made can seem unstable, most of all where that element is among its competing phases.", "Plain r²SCAN's moments in the antiferromagnetic metals that we tested were about right where the measured ones are large, but 1 to 2 μB too high where those are about 2 μB or less. Plain r²SCAN also gives moments, small or large, to many metals that have no magnetic order."], "caution": "Some of these results are doubtful; see the notes after them.", "structure": {"cell": {"a": 4.132, "b": 6.402, "c": 5.138, "beta": 111.15}, "sites": [["Hf", "2e", 0.0611, 0.25, 0.1455], ["Fe", "2e", 0.8338, 0.25, 0.5892], ["Al", "4f", 0.3859, 0.0507, 0.7239]], "relaxed_in": "r²SCAN", "starting_structure": "a calculated one from the Alexandria database"}, "values": {"magnetic_order": "antiferromagnetic", "kind_of_order_is_decided_in_this_method": true, "net_moment_μB_per_formula_unit": 0.0, "site_moments_μB": {"Hf": [0.06, -0.06], "Fe": [2.14, -2.14]}, "with_spin_orbit": {"sizes_of_spin_moments_μB": {"Fe": 2.13}}, "without_it_on_the_same_k_points": {"sizes_of_spin_moments_μB": {"Fe": 2.13}}, "list_of_orders_from_another_structure_or_filling": [{"order": "the ground state's order (spins opposed in half of the Fe–Fe pairs at 3.90 Å and none at 5.08 Å)", "energy_meV_per_magnetic_atom": -59}, {"order": "spins opposed in none of the Fe–Fe pairs at 3.90 Å and all at 5.08 Å", "energy_meV_per_magnetic_atom": -25}, {"order": "spins opposed in half of the Fe–Fe pairs at 3.90 Å and all at 5.08 Å", "energy_meV_per_magnetic_atom": -7.6}, {"order": "parallel spins", "energy_meV_per_magnetic_atom": 0}, {"order": "spins opposed in all of the Fe–Fe pairs at 3.90 Å and none at 5.08 Å", "energy_meV_per_magnetic_atom": 60}]}, "ground_state": {"method": "r²SCAN", "program": "dft", "energy_above_hull_meV_per_atom": 87}, "notes_on_the_results": {"notes": ["By their coarse meshes of k-points, the list's energies can be several meV off.", "The runs in the list of orders had another structure, spin state or filling of the orbitals than the ground state, so their energies don't measure the coupling of its spins.", "The crystal's relaxation began in space group Cmcm with 8 atoms in the primitive cell, and didn't keep that symmetry.", "Spins are parallel out to 3.73 Å, and opposed in all of the Fe–Fe pairs at 4.11 Å and in all at 4.13 Å. The spins form alternating (102) layers, 1.8 Å apart.", "This is the lowest state found from 27 collinear starts. The list's distances and energies, per Fe, are from rougher runs with fewer k-points, on one structure from earlier in the search, far from the final one. With the two compared states relaxed and with the full k-points, this state lies 70 meV per Fe below parallel spins. The list leaves out further states, from +88 up.", "Parallel spins gain 85 meV per Fe by a distortion that changes the crystal's symmetry, to which an opposed order led, and the comparison allows for that."]}}